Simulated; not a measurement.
{"reaction": "ZnHCl → Zn + HCl", "what": "Reductive elimination of H–Cl from chlorohydridozinc, in the gas", "about": "Each species is calculated as one uncharged molecule in vacuum, in its lowest form found, whatever its form in a real solid, liquid or vapour. Molecules are chosen to fill series, and some have never been made.", "series": ["Reductive elimination of H–Cl from MHCl, in the gas", "Reductive elimination of H–X from ZnHX, in the gas"], "method": {"program": "The DFT code, in Gaussian basis sets, with all electrons and scalar relativity (X2C).", "structures": "Shapes, conformers and spins were searched with the learned potential OrbMol-v2. The lowest few of each spin were then relaxed in PBE0-D3(BJ), which also gave the harmonic vibrations. That used x2c-TZVPPall on C and H, and the energies' basis on other atoms.", "energies": "Single points on those structures, each with a search for lower electronic states, in x2c-TZVPPall (quadruple zeta from K on) with added diffuse functions, and with no counterpoise correction. Open shells are unrestricted, and so is a singlet where that lowers it. Each species has the spin that is lowest in ωB97M-V, which is the main method. ωB97M(2) is a double hybrid.", "CCSD(T)": "On restricted Hartree–Fock orbitals, in x2c-TZVPPall, plus MP2's change on going to x2c-QZVPPall with added diffuse functions. Hf to Hg instead have cc-pwCVTZ-PP and cc-pwCVQZ-PP, with core potentials. The valence is correlated, with any shells just under it, and the rest is frozen. It isn't extrapolated to a complete basis.", "thermal_terms": "An ideal gas at 1 bar, of rigid rotors with PBE0-D3(BJ)'s unscaled harmonic vibrations. The entropy of modes under about 100 cm⁻¹ is damped by Grimme's formula. Only one conformer counts, so entropies and free energies of floppy molecules are rough. All the methods share these terms, and the spin–orbit shift.", "charges_and_bond_orders": "Intrinsic charges and spin populations come from the DFT code's own form of intrinsic atomic orbitals, and bond orders are Wiberg–Mayer indices in similar orbitals.", "spin_orbit_coupling": "Only degenerate radicals' first-order lowering is counted, from their PBE0 orbitals, or for a free atom from the DFT code's built-in PBE atom."}, "check_against_measurements": "This reaction counts as unchecked, as the check had too few cases like it. On 16 measured enthalpies of reductive elimination (of H2, CH4, SiH4 or a halogen, mostly from groups 13 and 14), ωB97M-V is off by a mean of 11 kJ/mol (3.7%), and passes the marks that were set beforehand.", "check_of_the_search": "Of 139 random reactions that were searched again, with 2.5 times the effort and other random starts, 0 of 263 species and 2 of 32 saddles came out over 4 kJ/mol lower. The largest fall in a barrier was 41 kJ/mol (13%). The reaction enthalpies moved by a mean of 0.1 kJ/mol (0.04%). That leaves out 1 whose repeat hadn't ended.", "doubts": ["Some of these results are doubtful; see the notes after them."], "products_less_reactants": {"enthalpy_at_298_K_kJ_per_mol": {"ωB97M-V": 116.7, "PBE0-D3(BJ)": 117.5, "r²SCAN-D4": 135.3, "ωB97M(2)": 117.0, "CCSD(T)": 117.4}, "agreement": "The 5 values agree on its sign. They span 19 kJ/mol, or 16% of ωB97M-V's.", "its_parts_kJ_per_mol": {"ωB97M-V electronic energy": 114.9, "spin–orbit shift": 0.0, "PBE0-D3(BJ) zero-point energy": -2.3, "heating to 298 K": 4.1}, "PBE0-D3(BJ)_entropy_at_298_K_J_per_mol_K": 103, "ωB97M-V_Gibbs_energy_at_1_bar_kJ_per_mol": {"298 K": 86, "500 K": 65, "700 K": 44}, "D3(BJ)_dispersion's_part_of_PBE0's_value_kJ_per_mol": 2.8}, "barrier": {"path": "One step, in the reactant's spin, in which a hydrogen moves from the centre to the ligand, which leaves. No other mechanism was searched, and one may be faster.", "search": "It's the lowest found in 16 tries with the learned potential OrbMol-v2, refined in PBE0-D3(BJ). It was followed downhill to both sides in PBE0-D3(BJ) too.", "check_against_measurements": "This reaction counts as unchecked, as the check had too few cases like it. A check on 9 measured activation energies (of β-hydride elimination from alkyls of B, Al and Ga, and of the decay of SiH4, Si2H6 and GeH4) missed its marks, as only 5 gave a saddle in PBE0. With ωB97M-V added for such saddles, 9 of the same cases give one, and ωB97M-V is off by a mean of 10 kJ/mol (6.3%), and most on Si2H6, whose saddle lies under its products. Its changes between like molecules are 83% off, and too few are clear for a verdict.", "from_the_separate_reactants_to_the_saddle_without_tunnelling": {"enthalpy_at_298_K_kJ_per_mol": {"ωB97M-V": 292.2, "PBE0-D3(BJ)": 272.4, "r²SCAN-D4": 268.9, "ωB97M(2)": 298.0, "CCSD(T)": 280.3}, "agreement": "The 5 values agree on its sign. They span 29 kJ/mol, or 10% of ωB97M-V's.", "its_parts_kJ_per_mol": {"ωB97M-V electronic energy": 301.2, "spin–orbit shift": 0.0, "PBE0-D3(BJ) zero-point energy": -9.4, "heating to 298 K": 0.4}, "PBE0-D3(BJ)_entropy_at_298_K_J_per_mol_K": 20, "ωB97M-V_Gibbs_energy_at_1_bar_kJ_per_mol": {"298 K": 286, "500 K": 283, "700 K": 280}, "D3(BJ)_dispersion's_part_of_PBE0's_value_kJ_per_mol": -0.3}, "saddle_in_PBE0-D3(BJ)": {"imaginary_wavenumber_cm⁻¹": 1021, "breaking": [{"bond": "Zn–H", "length_Å": 1.583, "order": 0.67}, {"bond": "Zn–Cl", "length_Å": 2.41, "order": 0.33}], "forming": [{"bond": "Cl–H", "length_Å": 1.947, "order": 0.31}], "moving_hydrogen's_intrinsic_charge_e": -0.07, "centre's_intrinsic_charge_e": 0.75, "atoms_Å": "Zn 0.000 0.000 0.000; H 0.102 1.492 0.519; Cl -1.733 1.671 -0.107"}}, "rates": {"method": "Transition-state theory for this one path, with no tunnelling or recrossing. It's capped where the step or its reverse would outrun the collisions of hard spheres 5 Å across. It's the forward rate alone, in the high-pressure limit, so a small molecule at a reactor's pressure can be far slower, and a surface far faster. The rates aren't checked against measurements, and an error of 10 kJ/mol changes one 8-fold at 300 °C. The methods share their entropies, whose error can be tenfold too, and isn't in the spread.", "200 °C": {"log10_of_the_rate_per_s": {"ωB97M-V": -18.3, "PBE0-D3(BJ)": -16.1, "r²SCAN-D4": -15.7, "ωB97M(2)": -18.9, "CCSD(T)": -16.9}, "spread_across_methods_in_powers_of_ten": 3.2, "in_ωB97M-V": {"set_by": "the saddle", "ΔH_kJ_per_mol": 291, "log10_of_the_prefactor_of_exp(−ΔH/RT)_per_s": 13.9}}, "300 °C": {"log10_of_the_rate_per_s": {"ωB97M-V": -12.6, "PBE0-D3(BJ)": -10.8, "r²SCAN-D4": -10.5, "ωB97M(2)": -13.1, "CCSD(T)": -11.5}, "spread_across_methods_in_powers_of_ten": 2.7, "in_ωB97M-V": {"set_by": "the saddle", "ΔH_kJ_per_mol": 290, "log10_of_the_prefactor_of_exp(−ΔH/RT)_per_s": 13.9}}, "400 °C": {"log10_of_the_rate_per_s": {"ωB97M-V": -8.6, "PBE0-D3(BJ)": -7.0, "r²SCAN-D4": -6.8, "ωB97M(2)": -9.0, "CCSD(T)": -7.7}, "spread_across_methods_in_powers_of_ten": 2.3, "in_ωB97M-V": {"set_by": "the saddle", "ΔH_kJ_per_mol": 289, "log10_of_the_prefactor_of_exp(−ΔH/RT)_per_s": 13.9}}}, "species": [{"species": "ZnHCl", "name": "chlorohydridozinc", "formula": "HClZn", "spin": "singlet", "starts_relaxed": {"by the learned potential": 8, "by DFT, until clearly higher": 3}, "in_PBE0-D3(BJ)": {"bonds_to_the_centre": [{"ligand": "H", "count": 1, "distances_Å": {"Zn–H": 1.502}, "bond_order": 0.66, "relaxed_force_constant_N_per_m": 242, "ligand's_intrinsic_charge_e": -0.43}, {"ligand": "Cl", "count": 1, "distances_Å": {"Zn–Cl": 2.084}, "bond_order": 0.4, "relaxed_force_constant_N_per_m": 253, "ligand's_intrinsic_charge_e": -0.72}], "angles_degrees": {"Cl–Zn–H": [180]}, "centre's_charge_e": {"intrinsic": 1.16, "Bader": 0.89}, "dipole_moment_D": 1.76, "highest_filled_level_eV": -8.93, "orbital_gap_eV": 8.27, "zero_point_energy_kJ_per_mol": 20.2, "entropy_at_298_K_J_per_mol_K": 244, "strongest_harmonic_infrared_bands_[cm⁻¹,km/mol]": [[431, 35], [457, 128], [2034, 70]], "atoms_Å": "Zn 0.000 0.000 0.000; H 1.409 -0.118 0.508; Cl -1.954 0.163 -0.706"}}, {"species": "Zn", "name": "zinc atom", "formula": "Zn", "spin": "singlet", "spins_tried": ["singlet", "triplet"], "in_PBE0-D3(BJ)": {"dipole_moment_D": 0.0, "highest_filled_level_eV": -6.69, "orbital_gap_eV": 6.14, "zero_point_energy_kJ_per_mol": 0.0, "entropy_at_298_K_J_per_mol_K": 161, "atoms_Å": "Zn 0.000 0.000 0.000"}}, {"species": "HCl", "name": "hydrogen chloride", "formula": "HCl", "smiles": "Cl", "spin": "singlet"}], "notes_on_the_results": {"doubts": ["The DFT code warned of the saddle in ωB97M-V (changed spin), so that method's value is less sure.", "The DFT code warned of the saddle in ωB97M(2) (changed spin), so that method's value is less sure.", "The DFT code warned of the saddle in r²SCAN-D4 (changed spin), so that method's value is less sure."]}, "run_times": ["search over shapes, conformers and spins, with the learned potential OrbMol-v2, 2 runs (2 to 3 atoms): 9 to 12 s each on 4 vCPUs (AMD EPYC).", "PBE0-D3(BJ) relaxations and vibrations, in the DFT code, 3 runs (1 to 3 atoms): 4 to 54 s each on 4 vCPUs (AMD EPYC).", "single points in four functionals, with PBE0's charges and bond orders, in the DFT code, 4 runs (1 to 3 atoms): 8 to 53 s each on 4 vCPUs (AMD EPYC).", "CCSD(T) in a triple-zeta basis, and MP2 in a quadruple-zeta one, in the DFT code, 4 runs (1 to 3 atoms): 3 to 16 s each on 4 vCPUs (AMD EPYC).", "search for the saddle point, with the learned potential OrbMol-v2 (3 atoms): 29 s on 4 vCPUs (Intel Xeon).", "PBE0-D3(BJ) saddle search and vibrations, in the DFT code (3 atoms): 138 s on 4 vCPUs (AMD EPYC)."]}